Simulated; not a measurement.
{"formula": "CaLaRu2Sn2", "space_group": "P4mm", "property": "Mössbauer parameters", "of": {"nucleus": "119Sn"}, "method": {"name": "r²SCAN", "program": "dft", "known_error": "In our tests its isomer shifts missed 27 measured ones by 0.12 mm/s on average, and its splittings were typically a quarter off, and too large for tin(II)."}, "notes": ["The parameters are for atoms at rest. Velocities are for the γ ray of 23.87 keV. The splitting has the sign of eQVzz, for the excited level's tabulated quadrupole moment Q of −132 mb (Stone, IAEA, INDC(NDS)-0833, 2021). A site's number counts its element's sites in the structure's order.", "The isomer shift is against CaSnO₃ or SnO₂, from the density at the nucleus by a straight line that is fitted to the measured shifts of 27 sites. How well it ranks similar crystals hasn't been tested.", "Spin–orbit coupling is left out, which can move the gradients at and beside Sn. In our tests it moved some heavy elements' by next to nothing, and Bi's in Bi₂Se₃ by over half."], "values": {"sites": {"Sn1": {"isomer_shift_mm_per_s": 1.71, "quadrupole_splitting_mm_per_s": 0.08, "Vzz_1e21_V_per_m2": -0.91, "asymmetry": 0, "Vzz_axis": "along c"}, "Sn2": {"isomer_shift_mm_per_s": 1.73, "quadrupole_splitting_mm_per_s": 0.05, "Vzz_1e21_V_per_m2": -0.65, "asymmetry": 0, "Vzz_axis": "along c"}}, "mean_isomer_shift_mm_per_s": 1.72}, "structure": {"cell": {"a": 4.591, "c": 6.981}, "sites": [["Ca", "1a", 0, 0, 0], ["La", "1b", 0.5, 0.5, 0.4089], ["Ru", "2c", 0.5, 0, 0.7049], ["Sn", "1a", 0, 0, 0.5063], ["Sn", "1b", 0.5, 0.5, 0.9047]], "relaxed_in": "r²SCAN", "starting_structure": "a calculated one from the Open Quantum Materials Database"}, "ground_state": {"method": "r²SCAN", "program": "dft", "energy_above_hull_meV_per_atom": 47, "magnetic_order": "none"}, "notes_on_the_results": {"notes": ["By Löwdin's projections, Sn1's valence shell holds 1.33 s and 2.93 p electrons, of which the p orbital along the axis of Vzz holds 1.08 electrons, and the two across it 0.92 each on average; Sn2's valence shell holds 1.38 s and 3.00 p electrons, of which the p orbital along the axis of Vzz holds 1.01 electrons, and the two across it 1.00 each on average. These counts move charge from anions to cations, so they compare only between sites with like neighbours, and to about 0.03 electron. In our tests an imbalance of under 0.2 electron followed the gradient poorly. In a few test crystals an s electron was worth about +3.6 mm/s of shift, and a p electron −0.4."]}, "run_times": {"this_property": ["r²SCAN single point with electric field gradients (6 atoms, 2,592 k-points): 16 s on 16 vCPUs (AMD EPYC).", "r²SCAN single point with electric field gradients (6 atoms, 1,200 k-points): 33 s on 4 vCPUs (AMD EPYC).", "r²SCAN single point (6 atoms, 640 k-points): 26 s on 4 vCPUs (AMD EPYC).", "Together these used 8.2 vCPU-minutes."]}}